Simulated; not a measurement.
{"formula": "Cu2TeBr", "space_group": "P4mm", "property": "relaxed structure and formation energy", "method": {"name": "r²SCAN+rVV10", "program": "dft", "known_error": "On layered crystals in our tests, it missed measured formation enthalpies by 0.08 eV per atom and volumes by 1.9% on average. Its competing phases and elements may have used any of our builds. Put on one zero, their energies agreed within 0.13 meV per atom in nine of ten, but about one magnetic run in fifty ended in another state."}, "notes": ["A learned potential took the relaxation's first steps, and DFT finished it. No distortion of lower symmetry was looked for, except any that an order of spins or orbitals brings, so the crystal may be unstable against one.", "The values with spin–orbit coupling rest on a further run, with no atom moved. All the others leave it out.", "The hull is built from a list of measured and predicted phases of these elements, in the same method. Most of those were relaxed by a learned potential and then loosely by DFT, which in a few left the potential's cell as it was.", "In our tests the cohesive energies of 22 transition metals missed by 0.4 eV per atom on average, and a compound carries its elements' errors in proportion.", "The states at the Fermi level are averaged over about 0.1 eV.", "The formation energy is relative to fcc Cu, trigonal Te and solid Br₂.", "Our list of phases has no other structure of this formula, so none was compared.", "r²SCAN binds monovalent Cu in halides too weakly against divalent Cu and the metal, by 0.3 to 0.5 eV for each Cu atom in our tests against measurement. So it makes the real CuCl, CuBr and CuI unstable, and halides with less Cu too stable."], "structure": {"cell": {"a": 3.765, "c": 6.452}, "sites": [["Cu", "2c", 0.5, 0, 0], ["Te", "1a", 0, 0, 0.2668], ["Br", "1b", 0.5, 0.5, 0.732]], "relaxed_in": "r²SCAN+rVV10", "before_relaxation": {"source": "a calculated one from the Alexandria database", "space_group": "P4mm", "cell": {"a": 3.82, "c": 7.016}, "sites": [["Cu", "2c", 0.5, 0, 0], ["Te", "1a", 0, 0, 0.247], ["Br", "1b", 0.5, 0.5, 0.7492]]}}, "values": {"formation_energy_eV_per_atom": -0.202, "energy_above_hull_meV_per_atom": 19, "cohesive_energy_eV_per_atom": 3.26, "band_gap_eV": 0.0, "states_at_fermi_level_per_eV_per_atom": 0.28, "unenhanced_sommerfeld_coefficient_mJ_per_K2_per_mol_of_atoms": 0.66, "density_g_per_cm3": 6.07, "volume_Å3_per_atom": 22.87, "magnetic_order": "none", "formation_energy_with_spin_orbit_eV_per_atom": -0.198, "band_gap_with_spin_orbit_eV": 0.0, "states_at_fermi_level_with_spin_orbit_per_eV_per_atom": 0.28, "dimensions_of_bonding": 2, "is_polar": true, "nearest_neighbours_Å": {"Cu–Te": 2.55, "Cu–Br": 2.56}, "neighbours": {"Cu": "2 Te at 2.55 Å, 2 Br at 2.56 Å and 4 Cu at 2.66 Å [CuTe₂Br₂ tetrahedron, angles 95 to 117°]", "Te": "4 Cu at 2.55 Å", "Br": "4 Cu at 2.56 Å"}, "lowest_mixture_of_other_formulas": [{"formula": "Cu7Te4", "space_group": "P-3m1", "share_of_atoms": 0.476, "formation_energy_eV_per_atom": -0.071, "structure_is_from": "OQMD"}, {"formula": "Cu3Br4", "space_group": "P-43m", "share_of_atoms": 0.37, "formation_energy_eV_per_atom": -0.405, "structure_is_from": "OQMD"}, {"formula": "CuTe2Br", "space_group": "P2_1/c", "share_of_atoms": 0.154, "formation_energy_eV_per_atom": -0.239, "structure_is_from": "the Materials Project"}], "energy_above_that_mixture_meV_per_atom": 19}, "notes_on_the_results": {"notes": ["Through its 2 Te and 2 Br, Cu shares edges with 4 Cu, and corners with 4 Cu (Cu–Te/Br–Cu 95°).", "The strongest bonds, judged by their lengths, form layers, and the shortest contact between those is Te–Br at 4.01 Å.", "The relaxed crystal is itself among the listed phases, one from Alexandria.", "No lower state came from starting with parallel spins."]}, "run_times": {"relaxation_and_ground_state": ["The learned potential PET-MAD, first guess at the structure, which DFT may not use (4 atoms): 8 s on 4 vCPUs (AMD EPYC).", "r²SCAN+rVV10 single point, 4 runs (4 atoms): from 7 s (100 k-points, spin-polarised) to 14 s (384 k-points, spin-polarised, light settings) on 4 vCPUs (Intel Xeon), summing to 42 s.", "r²SCAN+rVV10 relaxation (4 atoms, 384 k-points, 6 steps): 20 s on 4 vCPUs (Intel Xeon).", "r²SCAN+rVV10 relaxation (4 atoms, 2,268 k-points, 5 steps): 17 s on 16 vCPUs (Intel Xeon).", "r²SCAN+rVV10 single point with band energies (4 atoms, 486 k-points, bands at 234 k-points): 29 s on 4 vCPUs (Intel Xeon).", "r²SCAN+rVV10 single point with density of states (4 atoms, 2,025 k-points): 43 s on 4 vCPUs (Intel Xeon).", "r²SCAN+rVV10+SOC single point with density of states (4 atoms, 2,025 k-points): 42 s on 16 vCPUs (Intel Xeon).", "Together these used 25 vCPU-minutes."]}}